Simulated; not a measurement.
{"formula": "HfAuSi", "space_group": "C2/m", "property": "electric field gradients and quadrupole couplings", "method": {"name": "r²SCAN", "program": "dft", "known_error": "These runs use's own PAW data, which differ from the ground state's."}, "notes": ["The gradients are for atoms at rest. Vzz is the tensor's principal value of largest size. A coupling is the size of eQVzz/h, for the isotope's tabulated quadrupole moment Q (Stone, IAEA, INDC(NDS)-0833, 2021).", "Spin–orbit coupling is left out, which can move the gradients at and beside Hf and Au. In our tests it moved some heavy elements' by next to nothing, and Bi's in Bi₂Se₃ by over half."], "caution": "Some of these results are doubtful; see the notes after them.", "structure": {"cell": {"a": 9.755, "b": 3.93, "c": 6.616, "beta": 126.49}, "sites": [["Hf", "4i", 0.0732, 0, 0.3313], ["Au", "4i", 0.3317, 0, 0.9165], ["Si", "4i", 0.3555, 0, 0.3267]], "relaxed_in": "r²SCAN", "starting_structure": "a calculated one from the Open Quantum Materials Database"}, "values": {"sites": {"Hf": {"Vzz_1e21_V_per_m2": -10.2, "asymmetry": 0.32, "isotope": "177Hf", "quadrupole_coupling_size_MHz": 834, "highest_NQR_line_MHz": 177}, "Au": {"Vzz_1e21_V_per_m2": -9.07, "asymmetry": 0.56, "Vzz_axis": "at 55° to its shortest bond (to Si)", "isotope": "197Au", "quadrupole_coupling_size_MHz": 120, "highest_NQR_line_MHz": 63.0}, "Si": {"Vzz_1e21_V_per_m2": 2.89, "asymmetry": 0.37}}}, "ground_state": {"method": "r²SCAN", "program": "dft", "energy_above_hull_meV_per_atom": 12, "magnetic_order": "none"}, "notes_on_the_results": {"notes": ["By Löwdin's projections in the DFT code, Au's d orbitals hold 9.53 electrons, and dxy + dx²−y² − (dxz + dyz)/2 − dz² is +0.03, with z along the axis of Vzz. These counts move charge from anions to cations, so they compare only between sites with like neighbours, and to about 0.03 electron. A positive imbalance makes Vzz more positive, but uneven p orbitals, which aren't counted, often outweigh it.", "The gradient at Au is less sure than the known error says. Those of linear gold(I) were 11 to 38% too small, and those of square-planar gold(III) up to 1.9 mm/s off, most of all where the measured one is near zero.", "At Hf and Si, a coarser mesh of k-points may change the gradient by up to a quarter, or by 0.04 × 10²¹ V/m² where it is small."]}, "run_times": {"this_property": ["r²SCAN single point with electric field gradients (6 atoms, 4,356 k-points): 89 s on 16 vCPUs (Intel Xeon).", "r²SCAN single point with electric field gradients on a coarser k-mesh as a check (6 atoms, 1,792 k-points): 33 s on 4 vCPUs (Intel Xeon).", "r²SCAN single point (6 atoms, 980 k-points): 49 s on 4 vCPUs (AMD EPYC).", "Together these used 29 vCPU-minutes."]}}